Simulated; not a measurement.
{"formula": "C6H11Cl5OZr", "space_group": "P-1", "property": "electric field gradients and quadrupole couplings", "method": {"name": "r²SCAN+rVV10", "program": "dft", "known_error": "In our tests on 74 crystals, 83 quadrupole couplings of various elements lay typically 10% from the measured ones, and within 25% four times in five, though small ones can be far off."}, "notes": ["The gradients are for atoms at rest. Vzz is the tensor's principal value of largest size. A coupling is the size of eQVzz/h, for the isotope's tabulated quadrupole moment Q (Stone, IAEA, INDC(NDS)-0833, 2021). A site's number counts its element's sites in the structure's order.", "Our tests had no ²H. Where water or a CH₃, NH₃ or NH₄ group turns, a measured coupling is an average, and can be far smaller.", "The remaining notes are on the crystal's structure and ground state.", "In a crystal of molecules, the gap in r²SCAN+rVV10 was typically 35 to 45% narrower than by G₀W₀ in our tests."], "caution": "Some of these results are doubtful; see the notes after them.", "values": {"sites": {"Zr": {"Vzz_1e21_V_per_m2": 2.21, "asymmetry": 0.76, "isotope": "91Zr", "quadrupole_coupling_size_MHz": 9.39, "highest_NQR_line_MHz": 2.58}, "H1": {"Vzz_1e21_V_per_m2": 2.79, "asymmetry": 0.04, "isotope": "2H", "quadrupole_coupling_size_MHz": 0.193, "highest_NQR_line_MHz": 0.146}, "H2": {"Vzz_1e21_V_per_m2": 2.8, "asymmetry": 0.04, "isotope": "2H", "quadrupole_coupling_size_MHz": 0.194, "highest_NQR_line_MHz": 0.147}, "H3": {"Vzz_1e21_V_per_m2": 2.77, "asymmetry": 0.03, "isotope": "2H", "quadrupole_coupling_size_MHz": 0.191, "highest_NQR_line_MHz": 0.145}, "H4": {"Vzz_1e21_V_per_m2": 2.79, "asymmetry": 0.03, "isotope": "2H", "quadrupole_coupling_size_MHz": 0.193, "highest_NQR_line_MHz": 0.146}, "H5": {"Vzz_1e21_V_per_m2": 2.75, "asymmetry": 0.03, "isotope": "2H", "quadrupole_coupling_size_MHz": 0.19, "highest_NQR_line_MHz": 0.144}, "H6": {"Vzz_1e21_V_per_m2": 2.78, "asymmetry": 0.03, "isotope": "2H", "quadrupole_coupling_size_MHz": 0.192, "highest_NQR_line_MHz": 0.145}, "H7": {"Vzz_1e21_V_per_m2": 2.78, "asymmetry": 0.03, "isotope": "2H", "quadrupole_coupling_size_MHz": 0.192, "highest_NQR_line_MHz": 0.146}, "H8": {"Vzz_1e21_V_per_m2": 2.76, "asymmetry": 0.03, "isotope": "2H", "quadrupole_coupling_size_MHz": 0.191, "highest_NQR_line_MHz": 0.145}, "H9": {"Vzz_1e21_V_per_m2": 2.77, "asymmetry": 0.03, "isotope": "2H", "quadrupole_coupling_size_MHz": 0.191, "highest_NQR_line_MHz": 0.145}, "H10": {"Vzz_1e21_V_per_m2": 2.71, "asymmetry": 0.04, "isotope": "2H", "quadrupole_coupling_size_MHz": 0.187, "highest_NQR_line_MHz": 0.142}, "H11": {"Vzz_1e21_V_per_m2": 2.66, "asymmetry": 0.04, "isotope": "2H", "quadrupole_coupling_size_MHz": 0.184, "highest_NQR_line_MHz": 0.14}, "C1": {"Vzz_1e21_V_per_m2": -4.39, "asymmetry": 0.9}, "C2": {"Vzz_1e21_V_per_m2": 0.62, "asymmetry": 0.45}, "C3": {"Vzz_1e21_V_per_m2": 0.62, "asymmetry": 0.28}, "C4": {"Vzz_1e21_V_per_m2": 1.6, "asymmetry": 0.92}, "C5": {"Vzz_1e21_V_per_m2": 1.8, "asymmetry": 0.06}, "C6": {"Vzz_1e21_V_per_m2": 0.74, "asymmetry": 0.12}, "O": {"Vzz_1e21_V_per_m2": -14.1, "asymmetry": 0.32, "isotope": "17O", "quadrupole_coupling_size_MHz": 8.73, "highest_NQR_line_MHz": 2.57}, "Cl1": {"Vzz_1e21_V_per_m2": 31.5, "asymmetry": 0.45, "Vzz_axis": "towards a neighbouring C", "isotope": "35Cl", "quadrupole_coupling_size_MHz": 62.3, "highest_NQR_line_MHz": 32.2}, "Cl2": {"Vzz_1e21_V_per_m2": 4.36, "asymmetry": 0.08, "Vzz_axis": "towards a neighbouring Zr", "isotope": "35Cl", "quadrupole_coupling_size_MHz": 8.62, "highest_NQR_line_MHz": 4.31}, "Cl3": {"Vzz_1e21_V_per_m2": -6.94, "asymmetry": 0.41, "Vzz_axis": "at 88° to its shortest bond (to Zr)", "isotope": "35Cl", "quadrupole_coupling_size_MHz": 13.7, "highest_NQR_line_MHz": 7.05}, "Cl4": {"Vzz_1e21_V_per_m2": 4.54, "asymmetry": 0.25, "Vzz_axis": "towards a neighbouring Zr", "isotope": "35Cl", "quadrupole_coupling_size_MHz": 8.97, "highest_NQR_line_MHz": 4.53}, "Cl5": {"Vzz_1e21_V_per_m2": 4.65, "asymmetry": 0.18, "Vzz_axis": "towards a neighbouring Zr", "isotope": "35Cl", "quadrupole_coupling_size_MHz": 9.18, "highest_NQR_line_MHz": 4.61}}}, "structure": {"cell": {"a": 6.339, "b": 8.765, "c": 12.04, "alpha": 76.66, "beta": 86.94, "gamma": 77.48}, "sites": [["Zr", "2i", 0.1299, 0.3853, 0.1509], ["H", "2i", 0.0854, 0.4059, 0.5859], ["H", "2i", 0.1152, 0.1075, 0.6149], ["H", "2i", 0.2826, 0.404, 0.4773], ["H", "2i", 0.3078, 0.1037, 0.5044], ["H", "2i", 0.2877, 0.9147, 0.3588], ["H", "2i", 0.316, 0.4854, 0.5953], ["H", "2i", 0.309, 0.7046, 0.3807], ["H", "2i", 0.3696, 0.9745, 0.6405], ["H", "2i", 0.3606, 0.7882, 0.4944], ["H", "2i", 0.435, 0.0787, 0.8036], ["H", "2i", 0.4727, 0.2797, 0.7853], ["C", "2i", 0.1542, 0.2593, 0.8059], ["C", "2i", 0.2591, 0.3898, 0.5693], ["C", "2i", 0.2877, 0.0946, 0.5962], ["C", "2i", 0.3728, 0.2041, 0.7631], ["C", "2i", 0.3812, 0.2239, 0.6297], ["C", "2i", 0.3791, 0.7973, 0.4025], ["O", "2i", 0.0802, 0.3986, 0.8093], ["Cl", "2i", 0.0074, 0.8809, 0.1529], ["Cl", "2i", 0.0158, 0.7742, 0.691], ["Cl", "2i", 0.2008, 0.5993, 0.9715], ["Cl", "2i", 0.3386, 0.1793, 0.0673], ["Cl", "2i", 0.4116, 0.4351, 0.2503]], "relaxed_in": "r²SCAN+rVV10", "starting_structure": "a measured one from the Crystallography Open Database"}, "ground_state": {"method": "r²SCAN+rVV10", "program": "dft", "energy_above_hull_meV_per_atom": 69, "magnetic_order": "none"}, "notes_on_the_results": {"notes": ["By Löwdin's projections, Cl1's p orbital along the axis of Vzz holds 1.29 electrons, and the two across it 1.89 each on average; Cl3's p orbital along the axis of Vzz holds 1.89 electrons, and the two across it 1.77 each on average; Cl5's p orbital along the axis of Vzz holds 1.73 electrons, and the two across it 1.84 each on average. These counts move charge from anions to cations, so they compare only between sites with like neighbours, and to about 0.03 electron. In our tests such counts followed large changes of a gradient, but not always those of about 10%.", "Where the asymmetry is near 1, Vzz's sign and axis say little."]}, "run_times": {"this_property": ["r²SCAN+rVV10 single point with electric field gradients (48 atoms, 72 k-points): 24 s on 16 vCPUs (AMD EPYC).", "r²SCAN+rVV10 single point (48 atoms, 72 k-points): 40 s on 16 vCPUs (AMD EPYC).", "Together these used 17 vCPU-minutes."]}}